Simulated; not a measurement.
{"step": "chd* → cyclo[CH2CHCHCHCHCH]* + H*", "abbreviations": {"chd": "1,3-cyclohexadiene, C6H8"}, "face": "Mo(321)", "about": "Part of a network of reactions for the thermal atomic layer deposition of Mo on itself. The slab was cut from the crystal at rev-vdW-DF2's lattice (a = 3.149 Å), and is 8.2 Å thick, with its lowest 45% of atoms held. It has narrow (110) terraces, between close-packed steps. In rev-vdW-DF2's tests of this slab with Cl, CO and an adatom, a finer k-mesh than the energies' moved an energy of adsorption by up to 0.02 eV (0.9%), a wider cell (where the site was the same) by 0.010 eV (0.5%), and more held layers by 0.007 eV (0.4%), where the percentages are of those energies' mean size.", "method": "Plane-wave PAW DFT in our DFT code. rev-vdW-DF2 made the structures and vibrations, from starts that learned potentials proposed, and r²SCAN+rVV10, optB88-vdW and RPBE are single points on those structures. optB88-vdW is close kin to rev-vdW-DF2, so their agreement shows little, and RPBE has no dispersion, so it binds large fragments too weakly. A star marks what is adsorbed. Each fragment is alone in its cell on a clean face, where a film that grows is crowded and rough. Energies are electronic, with no zero-point energy unless they say so. The slab is Mo66, with its lowest 30 atoms held, in a cell of 1.11 nm² by 25 Å, with a dipole correction. Its k-mesh is 2×2 shifted for structures and 3×3 for energies, which are extrapolated from a Gaussian smearing of 0.2 eV. Each energy had a search for lower electronic states. rev-vdW-DF2's also tested for a magnet, and the other methods have spin only where it found one. Wavenumbers are with the slab held still, so by the reduced mass the stretch of a bond to one of its atoms is too low, by up to about half where that atom is much the lighter. Reactants and products are each at their lowest found, and apart, from runs that aren't among those timed here. Free molecules and solids were relaxed in rev-vdW-DF2 too, in cells and meshes of their own, and each method has one cutoff for them and the slab. Atoms count as bonded within 1.22 times the sum of their covalent radii plus 0.1 Å, and hollows of different stacking aren't told apart.", "search": "The learned potential PET-MAD began 18 scans and 40 guesses with the bonds half made, and refined the lowest, which it also tried at 24 other places. Another learned potential climbed from 32 copies of the lowest tops. DFT tried 4 of the lowest paths, and a lower one may exist. Moves between sites and conformers are taken to be faster than the step. One calculator jumped between all these structures, which is the likely cause of any warning on its trajectory's energy.", "known_errors": ["Against 15 barriers of small molecules on Ru, Rh, Ir and NiAl, derived from measurements (three are those of functionals that match molecular beams, one of them RPBE), the mean absolute error was 0.41 eV (46% of the mean size) in rev-vdW-DF2, 0.50 (55%) in r²SCAN+rVV10, 0.35 (39%) in optB88-vdW and 0.16 (18%) in RPBE. On average rev-vdW-DF2 put the 7 from the gas 0.56 eV (77%) too low, the 5 splittings on the surface 0.29 eV (31%) too low and the 3 recombinations 0.28 eV (22%) too high. In rev-vdW-DF2, 29 differences between them of over 0.2 eV (0.87 on average) were 58% off, and 86% had the right sign. So rev-vdW-DF2 missed our pass mark (0.2 eV and 25%, with differences under 50% off and 85% right in sign). RPBE met it. Trends between faces are barely tested. No measured case had a halogen, a precursor or a large ligand, or was on Mo or a silicide.", "A random 162 steps were searched again on PET-MAD alone, about three times as hard and from another seed. In rev-vdW-DF2 its top was over 0.1 eV lower (about 14% of a typical barrier) in 24, and that much higher in 11. Only 10 of the lower ones were converged saddles that lead to the products, and those were at most 0.5 eV lower.", "As a test of the program alone, VASP made r²SCAN+rVV10 single points on the same structures for 1099 steps of smaller fragments without spin. Its barriers differed from our DFT code's by a mean 0.004 eV (0.6% of their mean size), and by at most 0.03."], "outcome": "The top is a saddle that was converged on DFT's forces, with a negative curvature along its mode. DFT relaxations from its two sides gave the structures before and after it. Those could stop at 0.05 eV/Å, so either may be a shelf and no true minimum.", "top_above_the_reactants_eV": {"rev-vdW-DF2": 0.49, "r²SCAN+rVV10": 0.51, "optB88-vdW": 0.63, "RPBE": 0.82, "range": "0.33 eV, 54% of their mean size (0.14 eV without RPBE)"}, "top_above_the_free_molecule_eV": {"rev-vdW-DF2": -2.47, "r²SCAN+rVV10": -2.84, "optB88-vdW": -2.24, "RPBE": -0.86, "range": "1.98 eV, 94% of their mean size (0.60 eV without RPBE)", "signs": "agree"}, "reaction_energy_eV": {"rev-vdW-DF2": -0.51, "r²SCAN+rVV10": -0.59, "optB88-vdW": -0.44, "RPBE": -0.33, "range": "0.26 eV, 56% of their mean size (0.15 eV without RPBE)", "signs": "agree"}, "rates": {"about": "By transition-state theory, at kT/h over the highest in free energy of the top and the two sides, with no tunnelling, diffusion or count of equivalent paths. Where two fragments meet, a constant is per site, and is to be multiplied by both coverages. The adsorbate's atoms vibrate harmonically on a rigid slab, with imaginary modes and those under 50 cm⁻¹ raised to that, which understates the entropy of what is loosely bound.", "°C": [200, 300, 400], "forward": {"rev-vdW-DF2_zero_point_change_to_the_top_eV": -0.18, "rev-vdW-DF2_prefactor_over_the_top_at_300_°C_per_s": "1.7e+12", "log10_rate_constant_per_s": {"rev-vdW-DF2": [8.8, 9.4, 9.9], "r²SCAN+rVV10": [8.7, 9.3, 9.8], "optB88-vdW": [7.4, 8.3, 8.9], "RPBE": [5.3, 6.6, 7.5], "range": [3.5, 2.8, 2.4], "range_without_RPBE": [1.4, 1.1, 1.0]}}, "backward": {"rev-vdW-DF2_zero_point_change_to_the_top_eV": -0.02, "rev-vdW-DF2_prefactor_over_the_top_at_300_°C_per_s": "6.1e+12", "log10_rate_constant_per_s": {"rev-vdW-DF2": [2.2, 4.1, 5.5], "r²SCAN+rVV10": [1.2, 3.3, 4.7], "optB88-vdW": [1.6, 3.6, 5.0], "RPBE": [0.7, 2.8, 4.4], "range": [1.5, 1.3, 1.1], "range_without_RPBE": [1.0, 0.8, 0.8]}}, "from_the_gas": {"about": "Of an ideal gas that is trapped at every collision, and then either leaves or takes this step, on 15 sites a nm².", "collisions_per_site_and_s_at_10_Pa": [9000.0, 8200.0, 7600.0], "log10_chance_per_collision": {"rev-vdW-DF2": [0.0, 0.0, 0.0], "r²SCAN+rVV10": [0.0, 0.0, 0.0], "optB88-vdW": [0.0, 0.0, 0.0], "RPBE": [0.0, 0.0, 0.0], "range": [0.0, 0.0, 0.0], "range_without_RPBE": [0.0, 0.0, 0.0]}}}, "in_rev-vdW-DF2": {"apart": {"chd*": "C to 1 Mo (×2); C to 2 Mo (×2); H to 1 Mo", "cyclo[CH2CHCHCHCHCH]*": "C to 1 Mo (×2); C to 2 Mo (×3)", "H*": "H to 2 Mo"}, "along_the_path": {"before": {"eV_against_the_top_on_the_structures_mesh": -0.17, "parting_C10–H11_Å": 1.16, "bonded": "C to 2 Mo (×3); C to 1 Mo (×2); H to 1 Mo"}, "top": {"eV_against_the_top_on_the_structures_mesh": 0.0, "parting_C10–H11_Å": 1.49, "bonded": "C to 2 Mo (×3); C to 1 Mo (×3); H to 1 Mo"}, "after": {"eV_against_the_top_on_the_structures_mesh": -0.74, "parting_C10–H11_Å": 2.51, "bonded": "C to 2 Mo (×3); C to 1 Mo (×3); H to 1 Mo; H to 3 Mo"}}, "at_the_top": {"bonds_to_the_slab_Å": {"C1–Mo(s)": [2.52, 2.57], "C3–Mo(s)": [2.2], "C5–Mo(s)": [2.39, 2.4], "C7–Mo(s)": [2.63], "C10–Mo(s)": [2.36], "H11–Mo(s)": [1.81], "C13–Mo(s)": [2.48, 2.52]}, "own_bonds_Å": {"C1–C3": 1.43, "C3–C5": 1.46, "C5–C7": 1.54, "C7–C10": 1.52, "C1–C13": 1.46, "C10–C13": 1.48}, "bader_charge_e": -1.04, "bader_charges_e": {"C1": -0.19, "C3": -0.19, "C5": -0.31, "C7": -0.01, "C10": -0.13, "C13": -0.24}, "work_function_eV": {"clean": 4.45, "with_it": 3.77}, "d_band_centre_of_the_bonded_atoms_when_clean_eV": -0.18, "largest_move_of_a_slab_atom_Å": 0.1, "wavenumbers_cm-1": "930i 107 127 146 208 254 321 338 481 512 536 571 615 687 771 785 798 854 873 911 940 967 1049 1070 1095 1127 1142 1195 1282 1304 1328 1345 1380 1442 1696 2527 2873 2972 2984 3019 3040 3063", "structure_Å": "C1 0.00 0.00 1.78; H2 0.51 -0.92 2.07; C3 0.57 1.24 2.20; H4 1.49 1.24 2.79; C5 -0.22 2.45 2.01; H6 0.21 3.34 2.51; C7 -1.72 2.28 2.31; H8 -2.32 3.18 1.96; H9 -1.88 2.30 3.41; C10 -2.32 1.03 1.69; H11 -3.28 1.51 0.66; H12 -3.22 0.68 2.23; C13 -1.41 -0.10 1.40; H14 -1.86 -1.09 1.51; Mo(s) -0.14 -0.76 -0.67; Mo(s) 0.86 1.62 0.05; Mo(s) -1.13 3.53 0.07; Mo(s) -2.12 1.08 -0.66"}}, "notes": ["No barrier was sought between the gas and its adsorbed state."], "run_times": ["a search for a fragment's poses with the learned potential PET-MAD (80 atoms): 399 s on 16 vCPUs (AMD EPYC).", "a search for a step's saddles with the learned potential PET-MAD (80 atoms): 758 s on 16 vCPUs (AMD EPYC).", "rev-vdW-DF2 search for a saddle and its ends in our DFT code, with the learned potential PET-MAD choosing the steps, 2 runs (80 atoms): 356 to 2,477 s each on 16 vCPUs (AMD EPYC, Intel Xeon).", "rev-vdW-DF2 relaxation of a slab in our DFT code (66 atoms): 29 s on 16 vCPUs (AMD EPYC).", "rev-vdW-DF2 single point on a slab in our DFT code, with a search for lower electronic states, 3 runs (66 to 80 atoms): 16 to 300 s each on 16 vCPUs (AMD EPYC).", "r²SCAN+rVV10 single point on a slab in our DFT code, with a search for lower electronic states, 2 runs (66 to 80 atoms): 117 to 629 s each on 16 vCPUs (AMD EPYC, Intel Xeon).", "optB88-vdW single point on a slab in our DFT code, with a search for lower electronic states, 2 runs (66 to 80 atoms): 36 to 68 s each on 16 vCPUs (AMD EPYC).", "RPBE single point on a slab in our DFT code, with a search for lower electronic states, 2 runs (66 to 80 atoms): 34 to 52 s each on 16 vCPUs (AMD EPYC).", "searches for saddles and their ends with a learned potential, and not DFT (80 atoms): 19 s on one shared H100.", "rev-vdW-DF2 force constants of an adsorbate by finite differences in our DFT code, 3 runs (80 atoms): 324 to 2,303 s each on 16 vCPUs (AMD EPYC, Intel Xeon)."]}